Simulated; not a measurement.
{"formula": "TiPt", "space_group": "Pmma", "property": "relaxed structure and ground state", "method": {"name": "AM05", "program": "VASP 6.6.1", "in_general": "The crystal is relaxed with density functional theory in VASP, a plane-wave PAW code, using AM05, a GGA functional, with spin. DFT starts from a learned potential's guess (PET-MAD or PET-OMat) where that lies near the starting structure, and from the starting structure too where the guess goes far. A few collinear magnetic orders are tried wherever a moment survives, and the relaxation keeps the starting symmetry unless such an order lowers it. All this is at 0 K, for perfectly ordered crystals, without zero-point energy, spin–orbit coupling, a Hubbard U or long-range dispersion forces. VASP gives the energies, forces and stresses, and our own optimiser moves the atoms and the cell, with the stress corrected for the finite cutoff."}, "structure": {"cell": {"a": 4.564, "b": 2.737, "c": 4.818}, "sites": [["Ti", "2e", 0.25, 0, 0.1956], ["Pt", "2f", 0.25, 0.5, 0.6863]], "relaxed_in": "AM05", "starting_structure": "a calculated one from the Materials Project", "before_relaxation": {"space_group": "Pmma", "cell": {"a": 4.6, "b": 2.768, "c": 4.85}, "sites": [["Ti", "2e", 0.25, 0, 0.1988], ["Pt", "2f", 0.25, 0.5, 0.6878]]}}, "values": {"volume_Å3_per_atom": 15.04, "density_g_per_cm3": 13.41, "formation_energy_eV_per_atom": -0.929, "band_gap_eV": 0.0, "magnetic_order": "none"}, "notes_on_the_results": {"notes": ["Relaxed TiPt: space group Pmma, 4 atoms in the primitive cell, 15.04 Å³ per atom, 13.41 g/cm³", "Neighbours: Ti has 8 Pt (4 at 2.72, 2 at 2.73 and 2 at 2.81 Å) and 4 Ti (2 at 2.74 and 2 at 2.96 Å) [anticuboctahedron]. Pt has 8 Ti (4 at 2.72, 2 at 2.73 and 2 at 2.81 Å) and 4 Pt (2 at 2.74 and 2 at 2.90 Å) [anticuboctahedron].", "Formation energy: −0.929 eV per atom, from ω-Ti (space group P6/mmm; AM05 puts this form 16 meV per atom lower than hcp Ti) and fcc Pt (space group Fm-3m).", "Magnetism: no moments. No lower state came from starting with parallel or opposed spins. The first, coarse run had moments, which died in the relaxation.", "Band gap (AM05): none, so it is a metal. The density of states at the Fermi level, averaged over about 0.1 eV, is 0.96 per eV per atom."]}, "run_times": {"this_calculation": ["VASP, AM05 single point, 9 runs (light settings): from 16 s (4 atoms, 384 k-points) to 91 s (8 atoms, 192 k-points, spin-polarised) on 16 vCPUs, summing to 7.4 min.", "The learned potential PET-OMat, finite-difference Hessian to precondition DFT's relaxation, 3 runs (4 atoms): 10 to 11 s each on 4 vCPUs (AMD EPYC), summing to 31 s.", "VASP, AM05 relaxation, 3 runs (4 atoms, 3 steps): from 1.9 min (320 k-points, spin-polarised) to 2.9 min (1,792 k-points) on 16 vCPUs (AMD EPYC), summing to 6.7 min.", "VASP, AM05 single point with band energies (4 atoms, 672 k-points, bands at 320 k-points): 66 s on 16 vCPUs (AMD EPYC).", "Together these used 4.1 vCPU-hours."]}}